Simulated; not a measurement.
{"formula": "Cu2Se", "space_group": "C2/m", "property": "band gap", "method": {"name": "HSE06, without phonons or spin–orbit coupling", "program": "dft", "known_error": "In our tests HSE06 closed several narrow gaps, of up to 0.3 eV, and an optical one of 0.75 eV. A zero can also be false where the real crystal has a lower symmetry."}, "notes": ["The calculation keeps the crystal's symmetry, so it could miss a gap that needs orbitals or charges to order, or atoms to pair.", "The remaining notes are on the crystal's structure and ground state.", "r²SCAN+rVV10 puts Cu's and Ag's filled d levels too high, so such a compound's gap is typically 0.6 to 1.1 eV too narrow, and can close."], "structure": {"cell": {"a": 7.514, "b": 3.819, "c": 6.861, "beta": 98.56}, "sites": [["Cu", "4i", 0.0103, 0, 0.3059], ["Cu", "4i", 0.3375, 0, 0.4365], ["Se", "4i", 0.3111, 0, 0.7914]], "relaxed_in": "r²SCAN+rVV10", "starting_structure": "a calculated one from the Alexandria database"}, "values": {"band_gap_eV": 0.0}, "measured": ["Measured on Cu2Se (phase not stated): band gap 1.2 eV (298 K, direct).", "Measured on Cu2Se (phase not stated): band gap 1.4 eV (300 K, indirect)."], "ground_state": {"method": "r²SCAN+rVV10", "program": "dft", "energy_above_hull_meV_per_atom": 52, "band_gap_eV": 0.0, "magnetic_order": "none"}, "notes_on_the_results": {"notes": ["The valence and conduction bands overlap, by at least 0.11 eV."]}, "run_times": {"this_property": ["HSE06 single point with band energies (6 atoms, 192 k-points, bands at 8 k-points): 21 s on 16 vCPUs (AMD EPYC).", "HSE06 single point (6 atoms, 192 k-points): 18 s on 16 vCPUs (AMD EPYC).", "Together these used 10 vCPU-minutes."]}}